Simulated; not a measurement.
{"formula": "AuVTe4", "space_group": "P2/m", "property": "altermagnetism and spin splitting", "method": {"name": "r²SCAN+rVV10", "program": "dft", "known_error": "Its classing of a given order agreed with a second analysis for all 137 antiferromagnets in our tests, so it is as sure as the calculated order and structure."}, "notes": ["The values leave out spin–orbit coupling.", "The remaining notes are on the crystal's structure and ground state.", "r²SCAN+rVV10 can give a metal moments that are too large, or that the real one lacks, and can choose the wrong order."], "structure": {"cell": {"a": 5.625, "b": 3.959, "c": 7.486, "beta": 89.15}, "sites": [["Au", "1a", 0, 0, 0], ["V", "1f", 0, 0.5, 0.5], ["Te", "2m", 0.3031, 0, 0.6219], ["Te", "2n", 0.2255, 0.5, 0.169]], "relaxed_in": "r²SCAN+rVV10", "starting_structure": "a calculated one, made by putting other elements into a structure from the Materials Project or the Crystallography Open Database and relaxing it with the learned potential PET-OMat"}, "values": {"is_altermagnet": false, "largest_spin_moment_within_a_sphere_μB": 1.98}, "ground_state": {"method": "r²SCAN+rVV10", "program": "dft", "energy_above_hull_meV_per_atom": 34, "magnetic_order": "antiferromagnetic"}, "notes_on_the_results": {"notes": ["In the calculated order, spins are parallel out to 3.96 Å, and opposed in all of the V–V pairs at 5.63 Å and in all at 6.88 Å. The real crystal's pattern can be another.", "It isn't an altermagnet, since a translation takes one spin's atoms to the other's, which makes the two spins' bands the same at every k-point. None of the orders that were searched is one.", "The remaining notes are on the crystal's structure and ground state.", "Spin–orbit coupling takes the ground state's density of states at the Fermi level from 0.25 to 0.43 per eV per atom."]}}